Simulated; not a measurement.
{"formula": "LiCa2CeTe4", "space_group": "P2/m", "property": "Bader charges", "method": {"name": "r²SCAN+rVV10, with Bader's analysis of the density", "program": "our DFT code", "known_error": "In our tests on over 100 crystals, our DFT code's and VASP's mean charges of an element differed by 0.01 e in the median, and by about 0.3 e at most, in perchlorates, where our DFT code's match a calculation with all the electrons."}, "notes": ["Sites are numbered by element in the order of the structure's list, and are given only where an element's atoms differ by 0.05 e or more.", "A Bader charge is not an oxidation state: in a salt it's usually smaller, and in an alloy it also counts how the atoms share the space.", "Our own script averages the atoms' charges, and gives any maximum of the density on a bond between two like atoms of a non-metal or metalloid to those atoms.", "The values leave out spin–orbit coupling.", "The remaining notes are on the crystal's structure and ground state.", "r²SCAN leaves the 4f electron of trivalent Ce at the Fermi level, which can make an insulator a metal. A partly filled 4f shell has several states in r²SCAN, and a calculation can end in one that is up to 0.1 eV per atom above the lowest.", "Beside the open 4f shell of trivalent Ce, Eu or Yb, the gap in r²SCAN+rVV10 usually opens at the 4f levels, and was 4 to 8 times too narrow in our tests on five oxides.", "With spin–orbit coupling a gap in r²SCAN+rVV10 is usually too narrow, so it needn't be nearer the real one than the gap without.", "r²SCAN+rVV10 can choose the wrong magnetic order, or give one to a crystal that really has none."], "values": {"mean_charges_e": {"Li": 0.91, "Ca": 1.47, "Ce": 1.71, "Te": -1.39}, "charges_of_unlike_sites_e": {"Te1": -1.36, "Te2": -1.42}, "mean_basin_volumes_Å3": {"Li": 4.6, "Ca": 14.7, "Ce": 22.4, "Te": 49.1}}, "structure": {"cell": {"a": 7.678, "b": 4.503, "c": 7.734, "beta": 109}, "sites": [["Li", "1a", 0, 0, 0], ["Ca", "1f", 0, 0.5, 0.5], ["Ca", "1g", 0.5, 0, 0.5], ["Ce", "1e", 0.5, 0.5, 0], ["Te", "2m", 0.244, 0, 0.7522], ["Te", "2n", 0.2467, 0.5, 0.2472]], "relaxed_in": "r²SCAN+rVV10", "starting_structure": "a calculated one from the Alexandria database"}, "ground_state": {"method": "r²SCAN+rVV10", "program": "our DFT code", "energy_above_hull_meV_per_atom": 28, "magnetic_order": "antiferromagnetic"}, "run_times": {"this_property": ["Our DFT code, r²SCAN+rVV10 single point with Bader charges (16 atoms, 72 k-points, spin-polarised): 2.0 min on 16 vCPUs (Intel Xeon)."]}}